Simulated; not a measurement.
{"property": "binding of a point defect to a dislocation", "host": "SiC", "host_structure": "zinc-blende", "dislocation": "90° Shockley partial", "burgers_vector": "1/6⟨112⟩, 1.78 Å long", "line": "⟨110⟩", "glide_plane": "{111}", "core": "Si core", "form": "glide set, with the double-period reconstruction", "defect": "interstitial Si", "series": ["Interstitials at the 90° Shockley partial (Si core; double period) in 3C-SiC, by defect", "Interstitial Si at the dislocations of 3C-SiC, by dislocation"], "definition": "The defect's energy in the perfect crystal less that at its best place found at the core, each over the same cell without it, so that a positive value means attraction. The defect is defined by the atoms added and removed, and may take any shape. The main value has the Fermi level at the middle of each method's own gap, and on each side the charge that HSE06 makes stable there, among those found. The cores' own bands keep their filling.", "cell": "A periodic cell of 576 atoms, 12.3 Å long along the line, has two straight dislocations of opposite sign, joined by a ribbon of intrinsic stacking fault. Each lies 15 Å from the nearest other, and the cell was strained to cancel its mean stress, except along the line. The two cores are chemically unlike. One dislocation takes the defect.", "method": "Plane-wave PAW DFT in our DFT code, at 0 K, with no vibrations or spin–orbit coupling. Every run has a cutoff of 330 eV (the middle of its fade, and below the program's default for many elements) and Gaussian smearing of 0.01 eV. r²SCAN relaxed the structures, at its own lattice. The values in HSE06 and a dielectric-dependent r²SCAN hybrid (15.3% exact exchange, which is 1/ε∞ in r²SCAN) are single points on those. Each supercell's energy follows our DFT code's search for lower electronic states, magnetic ones included. The reference is a perfect supercell of 576 atoms with the same length along the line. Forces are under 0.02 eV/Å, at the k-point (¼, ¼, ¼). Charged cells have Kumagai and Oba's correction, with r²SCAN's static permittivity (a mean of 9.8), and the two cells are aligned by the potential at the atoms farthest from the cores. A charge counts only where our own test finds its carriers bound to the defect, and not spread through the cell or along a core. A carrier that only a hybrid's own relaxation would trap is missed.", "search": "At the core the learned potential PET-MAD made 96 relaxations, from unlike hollows and other places and from random leaps. At each charge of the main search another learned potential relaxed 76 starts. In 88 more in all, the interstitial had changed places with a near atom. DFT relaxed 19 structures: the lowest of those, and at other charges its own lowest and some with a bond opened. The perfect crystal was searched likewise, with 15 in DFT.", "known_errors": "This kind of calculation missed its small check against measurements. In Si, r²SCAN binds neutral O 44% and neutral B 90% more strongly than measured, and neutral Au 53% more weakly, though measurements average over sites. A weaker check of sites, mostly against images of nitride alloys, passed with 9 of 10: in eight cases in GaN, AlN and diamond (four from one experiment) r²SCAN puts the solute on the observed side of the core, as its size alone would, and in GaN it picks the dislocation that gathers more Al, but not the one that gathers more Mg. Binding energies in other hosts, and the charge levels, are unchecked. In 15 repeats, a cell with 1.8 times the atoms changed r²SCAN's binding by 0.025 eV (3%) on average, and by up to 0.08 eV (20%) for a charged dopant in GaAs. In 5, a longer line changed it by 0.016 eV (1%) on average. In 29 random cases, two searches from different seeds, one twice as wide and neither with exchanges of atoms, gave main values within 0.05 eV in 25. For a vacancy and an interstitial in SiC they differed by 0.6 and 0.7 eV (19 and 66%). In 6 cases the energy at some charge differed by over 0.1 eV, so the other charges and the levels are less sure. On 67 bindings in 14 semiconductors, r²SCAN in VASP differed by 0.024 eV (2%) on average, and at most by 0.18 eV (43%), for Cu in InP. That leaves out five in which VASP ended in another spin state, and those in which it gave no value. In 58 tests of r²SCAN, PBEsol and RPBE on small cells, these settings gave forces within 0.5% of those at 600 eV with the default cores.", "doubts": ["Some of these results are doubtful; see the notes after them."], "charge": {"at_the_core": 2, "in_the_perfect_crystal": 3}, "binding_energy_eV": {"r²SCAN": 3.39, "HSE06": 3.26, "dielectric-dependent r²SCAN hybrid": 3.44}, "agreement": "All find attraction. They span 0.18 eV, or 5% of their mean size.", "by_charge": {"+3": {"r²SCAN at the core": "not calculated", "r²SCAN in the perfect crystal": "a central Si with 4 C at 1.83–1.84 Å, 1.0 μB"}, "+2": {"r²SCAN at the core": "2 Si + 1 C at 0.99–1.76 Å from the defect's middle, 0.0 μB", "r²SCAN in the perfect crystal": "a central Si with 4 C at 1.83–1.84 Å, 0.0 μB", "binding_eV": {"r²SCAN": 3.81, "HSE06": 3.89}}, "+1": {"r²SCAN at the core": "1 Si + 1 C at 0.72–1.20 Å from the defect's middle, 1.0 μB", "r²SCAN in the perfect crystal": "a central Si with 4 C at 1.83–1.84 Å, 1.0 μB", "binding_eV": {"r²SCAN": 4.0, "HSE06": 4.06}}, "0": {"r²SCAN at the core": "1 Si + 1 C at 0.44–1.41 Å from the defect's middle, 0.0 μB", "r²SCAN in the perfect crystal": "2 Si + 2 C at 1.04–1.68 Å from the defect's middle, 0.0 μB", "binding_eV": {"r²SCAN": 4.18, "HSE06": 4.26}}, "−1": {"r²SCAN at the core": "not calculated", "r²SCAN in the perfect crystal": "leaves electrons in a band"}, "−2": {"r²SCAN at the core": "leaves electrons in a band", "r²SCAN in the perfect crystal": "leaves electrons in a band"}}, "charge_levels": {"about": "Transitions between the charges that count, in eV above the perfect crystal's valence edge, so with no shallow, hydrogen-like ones. HSE06 has only the charges that r²SCAN makes stable, or nearly so, in or near its gap, at the core or in the crystal. The core's are given only within the window in which the clean core stays neutral, as judged by the clean array's bands and by opening a bond to trap two carriers.", "r²SCAN": {"crystal's_gap": 1.72, "in_the_perfect_crystal": {"+3/+2": 1.28, "+2/0": 1.42}, "window": [0.52, 1.72], "at_the_core": {"+2/0": 1.24}, "binding_eV_with_the_Fermi_level_at_the_window's_ends": [3.04, 4.18]}, "HSE06": {"crystal's_gap": 2.23, "in_the_perfect_crystal": {"+3/+2": 1.74, "+2/0": 1.85}, "window": [0.64, 2.23], "at_the_core": {"+2/0": 1.66}, "binding_eV_with_the_Fermi_level_at_the_window's_ends": [2.78, 4.26]}}, "by_place": {"about": "r²SCAN's binding at each unlike place that it relaxed, with the charge 0 there and in the perfect crystal. It leaves out 1 where the defect didn't hold that charge or the other dislocation changed, which may be lower.", "columns": ["x from the core's middle (Å)", "y", "the clean site's volume (% over the crystal's)", "nearest atoms", "binding (eV)"], "rows": [[-0.3, 0.6, 4.4, "1 Si + 1 C at 0.44–1.41 Å from the defect's middle", 4.18], [-0.8, 0.2, 3.3, "1 C + 2 Si at 0.66–1.47 Å from the defect's middle", 4.11], [0.3, 0.3, 7.6, "a central C with 1 C + 3 Si at 1.56–1.97 Å", 3.99], [-0.7, 0.3, 7.1, "2 C + 2 Si at 0.44–2.10 Å from the defect's middle", 3.91]]}, "structures_in_r²SCAN": {"about": "Of the main states. Atoms are given in Å from the middle of the defect, with z along the line, and at the core y normal to {111}. The crystal's nearest neighbours are 1.89 Å apart. An interstitial's clean site is the six nearest atoms of the clean cell.", "clean_core": {"period_ang": 6.16, "in_6.16_ang_of_line": {"rings_of_3_4_5_or_7_atoms": {"5": 4, "7": 8}, "atoms_without_their_four_usual_neighbours": {"Si bonded to 3 C and 1 Si": 4}}, "shortest_and_longest_bonds_ang": {"Si–C": [1.84, 2.04], "Si–Si": [2.34, 2.34]}, "least_and_greatest_bond_angle_deg": [94, 134]}, "at_the_core": {"ang_from_the_core's_middle": 0.8, "side": "the extra half-plane's (compressed)", "clean_site's_Voronoi_volume_percent_over_the_crystal's": 5.1, "electron's_potential_energy_at_the_clean_site_over_the_far_atoms'_eV": 0.15, "nearest_atoms": "2 Si + 1 C at 0.99–1.76 Å from the defect's middle", "host_atoms_that_moved_over_0.3_bonds": 4, "moment_added_to_the_cell_muB": 0.0, "charge_correction_eV": 0.37, "atoms": ["Si -0.30 -0.01 -0.95", "C 0.88 -0.79 0.09", "Si 0.53 0.05 1.68", "C 0.11 1.84 1.22", "Si -2.47 0.04 -0.43", "Si -0.80 2.45 -0.34", "Si 2.59 -0.10 -0.31", "Si 0.25 -2.59 -0.30", "C 0.10 1.76 -1.95", "Si 0.49 -0.01 -2.91", "C -0.61 -0.78 2.84", "C -2.56 1.90 -0.39", "C 2.67 1.78 -0.35", "Si 1.86 2.50 1.18", "C -3.10 -0.72 1.13"]}, "in_the_perfect_crystal": {"nearest_atoms": "a central Si with 4 C at 1.83–1.84 Å", "host_atoms_that_moved_over_0.3_bonds": 0, "moment_added_to_the_cell_muB": 1.0, "charge_correction_eV": 0.89, "atoms": ["Si 0.00 0.00 0.00", "C -0.87 0.58 1.50", "C -0.87 0.58 -1.51", "C 1.74 0.58 0.00", "C 0.00 -1.83 0.00", "Si 0.97 1.36 1.68", "Si 0.97 1.36 -1.68", "Si -1.94 1.36 0.00", "Si -0.98 -1.39 1.70", "Si -0.98 -1.39 -1.70", "Si 1.97 -1.39 0.00"]}}, "notes_on_the_results": {"doubts": ["Atoms over two bonds from the defect moved by up to 0.7 Å, so the core has shifted or been rebuilt, and the value holds for one defect in each 12 Å of line.", "Our DFT code warned of gap_may_close in HSE06 and the dielectric-dependent r²SCAN hybrid.", "Our DFT code warned of replaced_spins in r²SCAN."]}, "run_times": ["r²SCAN relaxation of the host alone in the dipole's cell, with a search for lower electronic states, in our DFT code (576 atoms): 19 s on one H100.", "a search of a defect's sites and shapes, with the learned potential PET-MAD, 2 runs (576 atoms): 575 to 920 s each on 16 vCPUs (AMD EPYC).", "r²SCAN relaxation of the defect in the dipole's cell, with a search for lower electronic states, in our DFT code, 19 runs (577 atoms): 19 to 73 s each on one H100.", "relaxations with a learned potential, and not DFT, 15 runs (577 atoms): 10 to 26 s each on one shared H100.", "HSE06 single point of the defect in the dipole's cell, with a search for lower electronic states, in our DFT code, 3 runs (577 atoms): 29 to 31 s each on one H100.", "HSE06 single point of the host alone in the dipole's cell, with a search for lower electronic states, in our DFT code (576 atoms): 29 s on one H100.", "r²SCAN relaxation of carriers that the clean core traps, in the dipole's cell, with a search for lower electronic states, in our DFT code, 2 runs (576 atoms): 20 to 21 s each on one H100.", "HSE06 single point of carriers that the clean core traps, in the dipole's cell, with a search for lower electronic states, in our DFT code (576 atoms): 29 s on one H100.", "dielectric-dependent r²SCAN hybrid single point of the defect in the dipole's cell, with a search for lower electronic states, in our DFT code (577 atoms): 39 s on one H100.", "dielectric-dependent r²SCAN hybrid single point of the host alone in the dipole's cell, with a search for lower electronic states, in our DFT code (576 atoms): 43 s on one H100.", "r²SCAN relaxation of the host alone in the perfect supercell, with a search for lower electronic states, in our DFT code (576 atoms): 245 s on 16 vCPUs (AMD EPYC).", "r²SCAN relaxation of the defect in the perfect supercell, with a search for lower electronic states, in our DFT code, 15 runs (577 atoms): 18 to 37 s each on one H100.", "HSE06 single point of the defect in the perfect supercell, with a search for lower electronic states, in our DFT code, 4 runs (577 atoms): 30 to 58 s each on one H100.", "HSE06 single point of the host alone in the perfect supercell, with a search for lower electronic states, in our DFT code (576 atoms): 29 s on one H200.", "dielectric-dependent r²SCAN hybrid single point of the defect in the perfect supercell, with a search for lower electronic states, in our DFT code (577 atoms): 46 s on one H100.", "dielectric-dependent r²SCAN hybrid single point of the host alone in the perfect supercell, with a search for lower electronic states, in our DFT code (576 atoms): 36 s on one H200."]}